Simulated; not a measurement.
{"formula": "Li4Mn3VS8", "space_group": "R-3m", "property": "relaxed structure and formation energy", "method": {"name": "r²SCAN", "program": "dft", "known_error": "On magnetic metals in our tests, it missed measured formation enthalpies by 0.08 eV per atom and volumes by 2% on average. Its competing phases and elements may have used any of our builds. Put on one zero, their energies agreed within 0.13 meV per atom in nine of ten, but about one magnetic run in fifty ended in another state."}, "notes": ["A learned potential took the relaxation's first steps, and DFT finished it. No distortion of lower symmetry was looked for, except any that an order of spins or orbitals brings, so the crystal may be unstable against one.", "The hull is built from a list of measured and predicted phases of these elements, in the same method. Most of those were relaxed by a learned potential and then loosely by DFT, which in a few left the potential's cell as it was.", "In our tests the cohesive energies of 22 transition metals missed by 0.4 eV per atom on average, and a compound carries its elements' errors in proportion.", "The states at the Fermi level are averaged over about 0.1 eV.", "A label such as Li1 counts that element's sites, in the structure's order.", "Our list of phases has no other structure of this formula, so none was compared.", "Without a U, r²SCAN can turn an insulating sulfide or selenide with moments into a metal, as r²SCAN did GaV₄S₈ in our tests, though most such metals had no gap in HSE06 either.", "r²SCAN can give a metal moments that are too large, or that the real one lacks, and can choose the wrong order."], "caution": "Some of these results are doubtful; see the notes after them.", "values": {"formation_energy_eV_per_atom": -1.198, "energy_above_hull_meV_per_atom": 19, "cohesive_energy_eV_per_atom": 3.97, "band_gap_eV": 0.0, "states_at_fermi_level_per_eV_per_atom": 0.37, "unenhanced_sommerfeld_coefficient_mJ_per_K2_per_mol_of_atoms": 0.87, "density_g_per_cm3": 3.2, "volume_Å3_per_atom": 16.22, "magnetic_order": "ferromagnetic", "kind_of_order_is_decided_in_this_method": true, "net_moment_μB_per_formula_unit": 14.0, "dimensions_of_bonding": 3, "is_polar": false, "nearest_neighbours_Å": {"V–S": 2.44, "Mn–S": 2.46, "Li–S": 2.6}, "neighbours": {"Li1": "6 S at 2.63 Å [LiS₆ octahedron, angles 86 to 94°]", "Li2": "6 S (4 at 2.60 and 2 at 2.61 Å) [LiS₆ octahedron, angles 85 to 95°]", "Mn": "6 S (2 at 2.46 and 4 at 2.47 Å) [MnS₆ octahedron, angles 87 to 93°]", "V": "6 S at 2.44 Å [VS₆ octahedron]", "S1": "3 Mn at 2.46 Å and 3 Li at 2.61 Å", "S2": "1 V at 2.44 Å, 2 Mn at 2.47 Å and 3 Li (2 at 2.60 and 1 at 2.63 Å)"}, "shortest_distances_of_other_pairs_Å": {"Li–Li": 3.55, "Mn–Mn": 3.55, "Mn–V": 3.55, "Li–Mn": 3.62, "Li–V": 3.62}, "lowest_mixture_of_other_formulas": [{"formula": "LiMnS2", "space_group": "Pnnm", "share_of_atoms": 0.75, "formation_energy_eV_per_atom": -1.166, "structure_is_from": "our own calculations"}, {"formula": "LiVS2", "space_group": "P-3m1", "share_of_atoms": 0.25, "formation_energy_eV_per_atom": -1.368, "structure_is_from": "the Materials Project"}], "energy_above_that_mixture_meV_per_atom": 19}, "structure": {"cell": {"a": 7.091, "c": 17.885}, "sites": [["Li", "3a", 0, 0, 0], ["Li", "9e", 0.5, 0, 0], ["Mn", "9d", 0.5, 0, 0.5], ["V", "3b", 0, 0, 0.5], ["S", "6c", 0, 0, 0.2428], ["S", "18h", 0.1652, 0.8348, 0.576]], "relaxed_in": "r²SCAN", "before_relaxation": {"source": "a calculated one from the Alexandria database", "space_group": "R-3m", "cell": {"a": 7.087, "c": 17.889}, "sites": [["Li", "3a", 0, 0, 0], ["Li", "9e", 0.5, 0, 0], ["Mn", "9d", 0.5, 0, 0.5], ["V", "3b", 0, 0, 0.5], ["S", "6c", 0, 0, 0.2415], ["S", "18h", 0.1645, 0.8355, 0.5762]]}}, "notes_on_the_results": {"notes": ["Through its 6 S, Li1 shares edges with 6 Li and 6 Mn, and corners with 6 V. Through its 6 S, Li2 shares edges with 6 Li, 4 Mn and 2 V, and corners with 6 Mn. Through its 6 S, Mn shares edges with 6 Li, 4 Mn and 2 V, and corners with 6 Li. Through its 6 S, V shares edges with 6 Li and 6 Mn, and corners with 6 Li.", "The formation energy is relative to bcc Li, antiferromagnetic δ-Mn (lower in r²SCAN than its usual form), bcc V and orthorhombic S₈.", "The V ions lie on a symmetry axis and, by a rough count from the net moment, may have their d level partly filled, and no run started from a Jahn–Teller distortion that alternates from ion to ion. So r²SCAN could have missed a gap that needs such a distortion, or an order of the orbitals or charges."]}, "run_times": {"relaxation_and_ground_state": ["The learned potential PET-OMat, first guess at the structure, which DFT may not use (16 atoms): 8 s on 4 vCPUs (AMD EPYC).", "r²SCAN single point, 4 runs (16 atoms, spin-polarised): from 20 s (50 k-points) to 40 s (48 k-points) on 4 vCPUs (Intel Xeon), summing to 2.0 min.", "r²SCAN single point, 14 runs (spin-polarised): from 11 s (32 atoms, 64 k-points, light settings) to 2.7 min (64 atoms, 256 k-points) on 16 vCPUs (Intel Xeon), summing to 14 min.", "r²SCAN relaxation, 7 runs (spin-polarised): from 23 s (16 atoms, 196 k-points, 6 steps) to 2.4 min (64 atoms, 256 k-points, 5 steps) on 16 vCPUs, summing to 8.0 min.", "r²SCAN single point (16 atoms, 5×5×5 k-mesh, spin-polarised, light settings): 46 s on 4 vCPUs (Intel Xeon).", "r²SCAN single point (32 atoms, 64 k-points, spin-polarised, light settings): 15 s on 16 vCPUs (Intel Xeon).", "r²SCAN single point with band energies, 4 runs (16 atoms, 1,024 k-points, spin-polarised): from 37 s (bands at 9 k-points) to 57 s (bands at 111 k-points) on 16 vCPUs (Intel Xeon), summing to 3.0 min.", "Together these used 6.9 vCPU-hours."]}}